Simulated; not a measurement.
{"formula": "BaCO3", "space_group": "Pnma", "property": "Seebeck coefficient against doping and temperature", "of": {"carriers": "holes"}, "method": {"name": "Boltzmann equation at a constant relaxation time, on HSE06's bands with spin–orbit coupling, as our own script fitted them to its levels and r²SCAN's", "program": "The DFT code and BoltzTraP2 26.3.1", "known_error": "In our only tests with gaps over 1 eV in r²SCAN, on three oxides and TiCoSb, whose gaps reach 2.2 eV, it fell short of all 14 measured coefficients, typically by a third. Our checks add no k-points between the lines that a note describes, so a value can occasionally be off by several times what they show, above all where many bands cross near an edge, as in a supercell."}, "notes": ["Each mass is that of one parabolic band with as many holes and the same conductivity or Seebeck coefficient.", "While one sign of carrier conducts, the coefficient depends on how the relaxation time changes with energy, and not on its length. The second set of values has scattering in proportion to the density of states, which in doped crystals missed measurements by more, nearly always falling short, and sometimes had the wrong sign.", "Doping only moves the Fermi level in the static crystal's bands, which is crude at 10²¹ per cm³. Phonon drag and polarons are left out, and whether the crystal can be so doped or so heated isn't calculated.", "The remaining notes are on the crystal's structure and ground state.", "The gap in r²SCAN is typically 20 to 30% too narrow, by our tests."], "caution": "Some of these results are doubtful; see the notes after them.", "values": {"net_doping_per_cm3": [1e+18, 1e+19, 1e+20, 1e+21], "seebeck_coefficient_microvolt_per_K": {"300 K": [716, 518, 321, 135], "600 K": [782, 584, 386, 189], "900 K": [814, 616, 417, 219]}, "seebeck_coefficient_with_scattering_by_density_of_states_microvolt_per_K": {"300 K": [675, 477, 281, 105], "600 K": [749, 551, 353, 159], "900 K": [784, 586, 387, 189]}, "seebeck_coefficient_by_axis_microvolt_per_K": {"a": {"300 K": [693, 495, 297, 107], "600 K": [768, 570, 372, null], "900 K": [null, null, null, null]}, "b": {"300 K": [713, 515, 318, 134], "600 K": [783, 584, 386, 190], "900 K": [813, 614, 416, 217]}, "c": {"300 K": [724, 526, 328, 138], "600 K": [782, 584, 386, 188], "900 K": [null, null, null, null]}}, "conductivity_over_relaxation_time_1e18_per_ohm_m_s": {"300 K": [0.0081, 0.081, 0.8, 7.6], "600 K": [0.0067, 0.067, 0.67, 6.3], "900 K": [0.0054, 0.054, 0.54, 5.1]}, "conductivity_over_relaxation_time_by_axis_1e18_per_ohm_m_s": {"a": {"300 K": [0.00066, 0.0066, 0.065, 0.53], "600 K": [0.00046, 0.0046, 0.045, null], "900 K": [null, null, null, null]}, "b": {"300 K": [0.015, 0.15, 1.5, 14], "600 K": [0.012, 0.12, 1.2, 12], "900 K": [0.01, 0.1, 0.99, 9.3]}, "c": {"300 K": [0.0085, 0.085, 0.85, 8.5], "600 K": [0.0073, 0.073, 0.73, 6.9], "900 K": [null, null, null, null]}}, "fermi_level_below_the_valence_band_top_eV": {"300 K": [-0.15, -0.09, -0.03, 0.05], "600 K": [-0.36, -0.24, -0.12, 0.01], "900 K": [-0.59, -0.41, -0.23, -0.04]}, "conductivity_mass_in_electron_masses": {"300 K": [3.5, 3.5, 3.5, 3.7], "600 K": [4.2, 4.2, 4.2, 4.5], "900 K": [5.2, 5.2, 5.2, 5.6]}, "seebeck_mass_in_electron_masses": {"300 K": [5.6, 5.6, 5.6, 5.2], "600 K": [4.7, 4.7, 4.7, 4.4], "900 K": [4.0, 4.0, 4.0, 3.8]}, "highest_power_factor_over_relaxation_time_1e10_W_per_m_K2_s": {"300 K": 14, "600 K": 23, "900 K": 24}, "doping_at_that_power_factor_per_cm3": {"300 K": 7e+20, "600 K": 1e+21, "900 K": 1e+21}, "seebeck_coefficient_at_that_power_factor_microvolt_per_K": {"300 K": 161, "600 K": 189, "900 K": 219}, "gap_of_these_bands_eV": 6.27}, "structure": {"cell": {"a": 6.396, "b": 5.332, "c": 8.948}, "sites": [["Ba", "4c", 0.2458, 0.25, 0.0838], ["C", "4c", 0.0823, 0.25, 0.7441], ["O", "4c", 0.0892, 0.25, 0.6001], ["O", "8d", 0.0825, 0.0406, 0.8163]], "relaxed_in": "r²SCAN", "starting_structure": "a measured one from the Crystallography Open Database"}, "ground_state": {"method": "r²SCAN", "program": "dft", "energy_above_hull_meV_per_atom": 0, "magnetic_order": "none"}, "notes_on_the_results": {"notes": ["The bands are r²SCAN's, corrected by a fit to HSE06's own levels at 38 k-points. Near the edges the fit misses a point that is left out of it by about 1 meV, on average.", "The bands have a gap of 6.27 eV, against a gap of 5.00 eV in r²SCAN with spin–orbit coupling.", "Within 0.3 eV of their top, the valence bands have maxima at Γ (one valley), at the zone-boundary point k = (0.5, 0, 0) (one valley, 0.02 eV lower), at a point near k = (0, 0, 0.33) (2 valleys, 0.19 eV lower) and at the zone-boundary point k = (0.5, 0, 0.5) (one valley, 0.21 eV lower). Here k is in the reciprocal axes of the conventional cell. Valleys with a barrier of under 15 meV between them count as one. Where two bands cross, the interpolation can make the crossing look like a valley.", "The sums count the calculated bands' states within 1.2 eV of the band edges, with BoltzTraP2's limit on the Fermi function's argument (fd._FD_XMAX) set to 60. For the second set, our script finds the mean squared velocity at each energy in bins of 0.005 meV, on up to eight randomly shifted k-meshes.", "BoltzTraP2 interpolated the bands from 244 k-points that symmetry leaves distinct, and misses further points near the edges by about 1 meV. The crystal's lattice planes lie up to 8.9 Å apart, so each k-point near a band edge was put on a line of 12 across the zone, at right angles to those planes. As a check, the sums were repeated with lines of half as many, and with a Fourier series that is smoother from one line to the next, each time with other random shifts. That changes the given tables of Seebeck coefficients and conductivities by 5% or less, with a coefficient's size taken as at least 86 μV/K and at most 500. Any that it changes by over 5%, or doesn't give, is null, as is an axis's coefficient wherever its conductivity is. So is any mass or power factor that rests on one, or itself changes by over 10%, or whose best doping isn't settled.", "The values without an axis are for grains of all orientations side by side. It can conduct under 5% as well along a as it does at best, so the coefficient there is of little use.", "The highest power factor is sought among the dopings of 10¹⁷ to 10²¹ per cm³ that give the coefficient the carriers' own sign, and leave the Fermi level within 0.5 eV of the gap. At 600 and 900 K it is still rising at one of those limits."]}, "run_times": {"this_property": ["r²SCAN+SOC single point with band energies, 6 runs (20 atoms, 36 k-points): from 12 s (bands at 4 k-points) to 1.7 min (bands at 84 k-points) on 16 vCPUs, summing to 4.6 min.", "Gaussian-process model of a hybrid's correction to the bands, 3 runs: 1 to 2 s each on 4 vCPUs (AMD EPYC), summing to 4 s.", "HSE06+SOC single point with band energies, 2 runs (20 atoms, 18 k-points, light settings): 2.1 min (bands at 12 k-points) and 3.4 min (bands at 18 k-points) on 16 vCPUs (AMD EPYC).", "BoltzTraP2, band interpolation and Boltzmann transport, 3 runs (20 atoms, 12 bands): from 18 s (244 irreducible k-points) to 19 s (136 irreducible k-points) on 4 vCPUs (AMD EPYC), summing to 55 s.", "BoltzTraP2, band interpolation and search for valleys (20 atoms, 12 bands, 82 irreducible k-points): 2 s on 4 vCPUs (AMD EPYC).", "Together these used 2.8 vCPU-hours."]}}